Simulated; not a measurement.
{"formula": "AgAlGeSe4", "space_group": "I-4", "property": "effective masses", "method": {"name": "r²SCAN+rVV10 without spin–orbit coupling or phonons, as the bare bands' conductivity masses, averaged over each edge's carriers at 300 K", "program": "The DFT code and BoltzTraP2 26.3.1", "known_error": "In our tests against HSE06 with spin–orbit coupling, r²SCAN's mean masses were 8% off for the electrons of 12 semiconductors and 13% off for the holes of nine, which were mostly too light."}, "notes": ["A carrier's mass is the harmonic mean over directions.", "The distance to the next band is the least at one k-point, among the states within 0.1 eV of the edge.", "Coordinates of k are in the reciprocal axes of the conventional cell.", "The remaining notes are on the crystal's structure and ground state.", "r²SCAN+rVV10 puts Cu's and Ag's filled d levels too high, so such a compound's gap is typically 0.6 to 1.1 eV too narrow, and can close."], "structure": {"cell": {"a": 5.79, "c": 10.365}, "sites": [["Ag", "2a", 0, 0, 0], ["Al", "2c", 0, 0.5, 0.25], ["Ge", "2b", 0, 0, 0.5], ["Se", "8g", 0.223, 0.2377, 0.6389]], "relaxed_in": "r²SCAN+rVV10", "starting_structure": "a calculated one, made by putting other elements into a structure from the Materials Project or the Crystallography Open Database and relaxing it with the learned potential PET-OMat"}, "values": {"electron_mass_mₑ": 0.59, "electron_masses_by_direction_mₑ": {"in the ab plane": 0.71, "along c": 0.44}, "electron_density_of_states_mass_mₑ": 0.62, "effective_density_of_conduction_states_at_300_K_per_cm3": 1.2e+19, "conduction_bottom_at": "zone-boundary point k = (0, 0, 1)", "distance_to_the_next_conduction_band_eV": 1.2, "hole_mass_mₑ": 1.5, "hole_masses_by_direction_mₑ": {"in the ab plane": 1.3, "along c": 2.4}, "hole_density_of_states_mass_mₑ": 4.3, "effective_density_of_valence_states_at_300_K_per_cm3": 2.2e+20, "valence_top_at": "near k = (0.04, 0.65, 0)", "distance_to_the_next_valence_band_eV": 0.25}, "ground_state": {"method": "r²SCAN+rVV10", "program": "dft", "energy_above_hull_meV_per_atom": 0, "magnetic_order": "none"}, "run_times": {"this_property": ["r²SCAN+rVV10 single point with band energies, 3 runs (7 atoms, 4×4×4 k-mesh): from 8 s (bands at 1 k-point) to 18 s (bands at 70 k-points) on 4 vCPUs (AMD EPYC), summing to 40 s.", "r²SCAN+rVV10 single point with band energies, 4 runs (7 atoms, 4×4×4 k-mesh): from 15 s to 20 s (both of those: bands at 320 k-points) on 16 vCPUs (AMD EPYC), summing to 67 s.", "BoltzTraP2, band interpolation and Boltzmann transport (7 atoms, 4 bands, 618 irreducible k-points): 29 s on 4 vCPUs (AMD EPYC).", "Together these used 22 vCPU-minutes."]}}